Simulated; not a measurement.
{"series": "A dangling bond takes a halogen from a molecule (the etchant: SF₄; the atom's end groups: none; the atom's bonds to the solid: 3)", "what_changes": "the surface and its site", "about": "These values are gathered from the members' own records, and the series may have further members that aren't given here. A pair of members is compared in the methods that have both. The methods disagree on it if two put it in opposite orders, each by more than any stated margin, and it's otherwise too close to tell if one is within that margin. Signs are counted likewise. A percentage is null where the mean size is within the margin. Agreement between methods doesn't show that they're right.", "quantities": [{"quantity": "the barrier from the lowest earlier minimum on the surface to the saddle, in eV", "methods_and_checks": ["Plane-wave PAW DFT on slabs in VASP 6.6.1, with no zero-point terms. A learned potential proposed the structures, r²SCAN+rVV10 converged them, and any other method is a single point on those. For five abstractions of H from silanes and germane by H or Br atoms in the gas, whose measured activation energies are 0.03 to 0.22 eV, r²SCAN+rVV10 and HSE06-D3(BJ) gave no barrier, and CCSD(T) on r²SCAN+rVV10's paths was 67% too low, so all missed our mark. These checks, and any counts of repeated searches, are from calculations in our DFT code, another code. The quickest 26 of 28 steps that were searched afresh in both codes had the same sort of outcome, though in one a search found only a part of the path. Their r²SCAN+rVV10 barriers and other energies differed by a mean 0.018 eV (under 2%), and by at most 0.05 eV but for two reaction energies (0.13 and 0.28 eV), whose searches probably found different products. The other 2 weren't compared. RPBE has no dispersion term, so can put a state that dispersion binds, as it does a large adsorbed molecule, far too high. The methods' agreement is therefore also counted without it. A value “on a cluster” is a hybrid's on the slab, corrected to the named method on a cluster that is cut from it, and so isn't independent of that hybrid's."], "members": [{"member": "4H-SiC(0001), with one H on each top Si atom; site 1; (*C)₃Si", "note": "Its own record lists a doubt.", "r²SCAN+rVV10": 0.51, "CCSD(T) on a cluster": 0.79, "HSE06-D3(BJ)": 0.64, "rev-vdW-DF2": 0.36, "RPBE": 0.29, "ωB97M-V on a cluster": 0.73}, {"member": "Ge(100)-(2×1), with one H on each dimer atom; site 1; (*Ge)₂(*GeH)Ge", "note": "Its own record lists a doubt.", "r²SCAN+rVV10": 0.49, "HSE06-D3(BJ)": 0.61, "rev-vdW-DF2": 0.37, "RPBE": 0.51, "ωB97M-V on a cluster": 0.53}, {"member": "Ge(110), with one H on each top Ge atom; site 1; (*Ge)(*GeH)₂Ge", "note": "Its own record lists a doubt.", "r²SCAN+rVV10": 0.42, "HSE06-D3(BJ)": 0.56, "rev-vdW-DF2": 0.33, "RPBE": 0.53, "ωB97M-V on a cluster": 0.51}, {"member": "Ge(111), with one H on each top Ge atom; site 1; (*Ge)₃Ge", "note": "Its own record lists a doubt.", "r²SCAN+rVV10": 0.48, "HSE06-D3(BJ)": 0.61, "rev-vdW-DF2": 0.35, "RPBE": 0.48, "ωB97M-V on a cluster": 0.53}, {"member": "Si(100)-(2×1), with one F on each dimer atom; site 1; (*Si)₂(*SiF)Si", "note": "Its own record lists a doubt.", "r²SCAN+rVV10": 0.35, "CCSD(T) on a cluster": 0.28, "HSE06-D3(BJ)": 0.31, "rev-vdW-DF2": 0.23, "RPBE": 0.06, "ωB97M-V on a cluster": 0.25}, {"member": "Si(100)-(2×1), with one H on each dimer atom; site 1; (*Si)₂(*SiH)Si", "note": "Its own record lists a doubt.", "r²SCAN+rVV10": 0.48, "CCSD(T) on a cluster": 0.59, "HSE06-D3(BJ)": 0.58, "rev-vdW-DF2": 0.32, "RPBE": 0.44, "ωB97M-V on a cluster": 0.48}, {"member": "Si(110), with one H on each top Si atom; site 1; (*Si)(*SiH)₂Si", "note": "Its own record lists a doubt.", "r²SCAN+rVV10": 0.42, "CCSD(T) on a cluster": 0.51, "HSE06-D3(BJ)": 0.48, "rev-vdW-DF2": 0.29, "RPBE": 0.31, "ωB97M-V on a cluster": 0.42}, {"member": "Si(111), with one H on each top Si atom; site 1; (*Si)₃Si", "note": "Its own record lists a doubt.", "r²SCAN+rVV10": 0.47, "CCSD(T) on a cluster": 0.59, "HSE06-D3(BJ)": 0.58, "rev-vdW-DF2": 0.32, "RPBE": 0.43, "ωB97M-V on a cluster": 0.47}, {"member": "Si₀.₅Ge₀.₅(100)-(2×1), with one H on each dimer atom; site 1; (*Ge)₂(*SiH)Ge", "note": "Its own record lists a doubt.", "r²SCAN+rVV10": 0.48, "HSE06-D3(BJ)": 0.6, "rev-vdW-DF2": 0.35, "RPBE": 0.52, "ωB97M-V on a cluster": 0.52}], "agreement": {"margin": 0.03, "all methods but CCSD(T) on a cluster and RPBE and ωB97M-V on a cluster": {"on_each_member's_sign": {"agree": 9, "disagree": 0}, "on_each_pair's_order": {"agree": 14, "disagree": 0, "too_close_to_tell": 22}}, "all methods": {"on_each_member's_sign": {"agree": 9, "disagree": 0}, "on_each_pair's_order": {"agree": 11, "disagree": 9, "too_close_to_tell": 16}}, "HSE06-D3(BJ) against r²SCAN+rVV10": {"on_each_member's_sign": {"agree": 9, "disagree": 0}, "on_each_pair's_order": {"agree": 19, "disagree": 0, "too_close_to_tell": 17}, "mean_difference": 0.0967, "mean_absolute_difference_as_percent_of_the_mean_size": 23.2, "mean_absolute_difference_in_changes_between_members_as_percent_of_their_mean_size": 102.0}, "rev-vdW-DF2 against r²SCAN+rVV10": {"on_each_member's_sign": {"agree": 9, "disagree": 0}, "on_each_pair's_order": {"agree": 14, "disagree": 0, "too_close_to_tell": 22}, "mean_difference": -0.131, "mean_absolute_difference_as_percent_of_the_mean_size": 28.8, "mean_absolute_difference_in_changes_between_members_as_percent_of_their_mean_size": 43.9}, "RPBE against r²SCAN+rVV10": {"on_each_member's_sign": {"agree": 9, "disagree": 0}, "on_each_pair's_order": {"agree": 13, "disagree": 5, "too_close_to_tell": 18}, "mean_difference": -0.0589, "mean_absolute_difference_as_percent_of_the_mean_size": 21.2, "mean_absolute_difference_in_changes_between_members_as_percent_of_their_mean_size": 273.5}, "ωB97M-V on a cluster against r²SCAN+rVV10": {"on_each_member's_sign": {"agree": 9, "disagree": 0}, "on_each_pair's_order": {"agree": 16, "disagree": 1, "too_close_to_tell": 19}, "mean_difference": 0.0378, "mean_absolute_difference_as_percent_of_the_mean_size": 13.2, "mean_absolute_difference_in_changes_between_members_as_percent_of_their_mean_size": 172.4}, "CCSD(T) on a cluster against r²SCAN+rVV10": {"on_each_member's_sign": {"agree": 5, "disagree": 0}, "on_each_pair's_order": {"agree": 8, "disagree": 0, "too_close_to_tell": 2}, "mean_difference": 0.106, "mean_absolute_difference_as_percent_of_the_mean_size": 30.0, "mean_absolute_difference_in_changes_between_members_as_percent_of_their_mean_size": 192.1}}}, {"quantity": "the largest rise on the whole way from the reactants to the products, any desorption included, in eV", "methods_and_checks": ["Plane-wave PAW DFT on slabs in VASP 6.6.1, with no zero-point terms. A learned potential proposed the structures, r²SCAN+rVV10 converged them, and any other method is a single point on those. For five abstractions of H from silanes and germane by H or Br atoms in the gas, whose measured activation energies are 0.03 to 0.22 eV, r²SCAN+rVV10 and HSE06-D3(BJ) gave no barrier, and CCSD(T) on r²SCAN+rVV10's paths was 67% too low, so all missed our mark. These checks, and any counts of repeated searches, are from calculations in our DFT code, another code. The quickest 26 of 28 steps that were searched afresh in both codes had the same sort of outcome, though in one a search found only a part of the path. Their r²SCAN+rVV10 barriers and other energies differed by a mean 0.018 eV (under 2%), and by at most 0.05 eV but for two reaction energies (0.13 and 0.28 eV), whose searches probably found different products. The other 2 weren't compared. RPBE has no dispersion term, so can put a state that dispersion binds, as it does a large adsorbed molecule, far too high. The methods' agreement is therefore also counted without it. A value “on a cluster” is a hybrid's on the slab, corrected to the named method on a cluster that is cut from it, and so isn't independent of that hybrid's."], "members": [{"member": "4H-SiC(0001), with one H on each top Si atom; site 1; (*C)₃Si", "note": "Its own record lists a doubt.", "r²SCAN+rVV10": 0.51, "CCSD(T) on a cluster": 0.79, "HSE06-D3(BJ)": 0.64, "rev-vdW-DF2": 0.36, "RPBE": 0.45, "ωB97M-V on a cluster": 0.73}, {"member": "Ge(100)-(2×1), with one H on each dimer atom; site 1; (*Ge)₂(*GeH)Ge", "note": "Its own record lists a doubt.", "r²SCAN+rVV10": 0.49, "HSE06-D3(BJ)": 0.61, "rev-vdW-DF2": 0.56, "RPBE": 0.57, "ωB97M-V on a cluster": 0.53}, {"member": "Ge(110), with one H on each top Ge atom; site 1; (*Ge)(*GeH)₂Ge", "note": "Its own record lists a doubt.", "r²SCAN+rVV10": 0.42, "HSE06-D3(BJ)": 0.56, "rev-vdW-DF2": 0.33, "RPBE": 0.7, "ωB97M-V on a cluster": 0.51}, {"member": "Ge(111), with one H on each top Ge atom; site 1; (*Ge)₃Ge", "note": "Its own record lists a doubt.", "r²SCAN+rVV10": 0.48, "HSE06-D3(BJ)": 0.61, "rev-vdW-DF2": 0.35, "RPBE": 0.61, "ωB97M-V on a cluster": 0.53}, {"member": "Si(100)-(2×1), with one F on each dimer atom; site 1; (*Si)₂(*SiF)Si", "note": "Its own record lists a doubt.", "r²SCAN+rVV10": 0.44, "CCSD(T) on a cluster": 0.35, "HSE06-D3(BJ)": 0.32, "rev-vdW-DF2": 0.35, "RPBE": 0.37, "ωB97M-V on a cluster": 0.37}, {"member": "Si(100)-(2×1), with one H on each dimer atom; site 1; (*Si)₂(*SiH)Si", "note": "Its own record lists a doubt.", "r²SCAN+rVV10": 0.48, "CCSD(T) on a cluster": 0.59, "HSE06-D3(BJ)": 0.58, "rev-vdW-DF2": 0.32, "RPBE": 0.44, "ωB97M-V on a cluster": 0.48}, {"member": "Si(110), with one H on each top Si atom; site 1; (*Si)(*SiH)₂Si", "note": "Its own record lists a doubt.", "r²SCAN+rVV10": 0.42, "CCSD(T) on a cluster": 0.51, "HSE06-D3(BJ)": 0.48, "rev-vdW-DF2": 0.29, "RPBE": 0.55, "ωB97M-V on a cluster": 0.42}, {"member": "Si(111), with one H on each top Si atom; site 1; (*Si)₃Si", "note": "Its own record lists a doubt.", "r²SCAN+rVV10": 0.47, "CCSD(T) on a cluster": 0.59, "HSE06-D3(BJ)": 0.58, "rev-vdW-DF2": 0.32, "RPBE": 0.57, "ωB97M-V on a cluster": 0.47}, {"member": "Si₀.₅Ge₀.₅(100)-(2×1), with one H on each dimer atom; site 1; (*Ge)₂(*SiH)Ge", "note": "Its own record lists a doubt.", "r²SCAN+rVV10": 0.48, "HSE06-D3(BJ)": 0.6, "rev-vdW-DF2": 0.5, "RPBE": 0.57, "ωB97M-V on a cluster": 0.52}], "agreement": {"margin": 0.03, "all methods but CCSD(T) on a cluster and RPBE and ωB97M-V on a cluster": {"on_each_member's_sign": {"agree": 9, "disagree": 0}, "on_each_pair's_order": {"agree": 9, "disagree": 2, "too_close_to_tell": 25}}, "all methods": {"on_each_member's_sign": {"agree": 9, "disagree": 0}, "on_each_pair's_order": {"agree": 3, "disagree": 15, "too_close_to_tell": 18}}, "HSE06-D3(BJ) against r²SCAN+rVV10": {"on_each_member's_sign": {"agree": 9, "disagree": 0}, "on_each_pair's_order": {"agree": 16, "disagree": 0, "too_close_to_tell": 20}, "mean_difference": 0.0878, "mean_absolute_difference_as_percent_of_the_mean_size": 24.6, "mean_absolute_difference_in_changes_between_members_as_percent_of_their_mean_size": 200.0}, "rev-vdW-DF2 against r²SCAN+rVV10": {"on_each_member's_sign": {"agree": 9, "disagree": 0}, "on_each_pair's_order": {"agree": 9, "disagree": 0, "too_close_to_tell": 27}, "mean_difference": -0.09, "mean_absolute_difference_as_percent_of_the_mean_size": 23.6, "mean_absolute_difference_in_changes_between_members_as_percent_of_their_mean_size": 240.9}, "RPBE against r²SCAN+rVV10": {"on_each_member's_sign": {"agree": 9, "disagree": 0}, "on_each_pair's_order": {"agree": 6, "disagree": 9, "too_close_to_tell": 21}, "mean_difference": 0.0711, "mean_absolute_difference_as_percent_of_the_mean_size": 23.4, "mean_absolute_difference_in_changes_between_members_as_percent_of_their_mean_size": 353.0}, "ωB97M-V on a cluster against r²SCAN+rVV10": {"on_each_member's_sign": {"agree": 9, "disagree": 0}, "on_each_pair's_order": {"agree": 13, "disagree": 1, "too_close_to_tell": 22}, "mean_difference": 0.0411, "mean_absolute_difference_as_percent_of_the_mean_size": 12.2, "mean_absolute_difference_in_changes_between_members_as_percent_of_their_mean_size": 237.9}, "CCSD(T) on a cluster against r²SCAN+rVV10": {"on_each_member's_sign": {"agree": 5, "disagree": 0}, "on_each_pair's_order": {"agree": 6, "disagree": 0, "too_close_to_tell": 4}, "mean_difference": 0.102, "mean_absolute_difference_as_percent_of_the_mean_size": 29.7, "mean_absolute_difference_in_changes_between_members_as_percent_of_their_mean_size": 350.0}}}, {"quantity": "the saddle's energy from the gas, in eV", "methods_and_checks": ["Plane-wave PAW DFT on slabs in VASP 6.6.1, with no zero-point terms. A learned potential proposed the structures, r²SCAN+rVV10 converged them, and any other method is a single point on those. For five abstractions of H from silanes and germane by H or Br atoms in the gas, whose measured activation energies are 0.03 to 0.22 eV, r²SCAN+rVV10 and HSE06-D3(BJ) gave no barrier, and CCSD(T) on r²SCAN+rVV10's paths was 67% too low, so all missed our mark. These checks, and any counts of repeated searches, are from calculations in our DFT code, another code. The quickest 26 of 28 steps that were searched afresh in both codes had the same sort of outcome, though in one a search found only a part of the path. Their r²SCAN+rVV10 barriers and other energies differed by a mean 0.018 eV (under 2%), and by at most 0.05 eV but for two reaction energies (0.13 and 0.28 eV), whose searches probably found different products. The other 2 weren't compared. RPBE has no dispersion term, so can put a state that dispersion binds, as it does a large adsorbed molecule, far too high. The methods' agreement is therefore also counted without it. A value “on a cluster” is a hybrid's on the slab, corrected to the named method on a cluster that is cut from it, and so isn't independent of that hybrid's."], "members": [{"member": "4H-SiC(0001), with one H on each top Si atom; site 1; (*C)₃Si", "note": "Its own record lists a doubt.", "r²SCAN+rVV10": 0.16, "CCSD(T) on a cluster": 0.61, "HSE06-D3(BJ)": 0.29, "rev-vdW-DF2": 0.01, "RPBE": 0.45, "ωB97M-V on a cluster": 0.49}, {"member": "Ge(100)-(2×1), with one H on each dimer atom; site 1; (*Ge)₂(*GeH)Ge", "note": "Its own record lists a doubt.", "r²SCAN+rVV10": -0.02, "HSE06-D3(BJ)": 0.23, "rev-vdW-DF2": -0.09, "RPBE": 0.57, "ωB97M-V on a cluster": 0.34}, {"member": "Ge(110), with one H on each top Ge atom; site 1; (*Ge)(*GeH)₂Ge", "note": "Its own record lists a doubt.", "r²SCAN+rVV10": -0.02, "HSE06-D3(BJ)": 0.26, "rev-vdW-DF2": -0.06, "RPBE": 0.7, "ωB97M-V on a cluster": 0.36}, {"member": "Ge(111), with one H on each top Ge atom; site 1; (*Ge)₃Ge", "note": "Its own record lists a doubt.", "r²SCAN+rVV10": -0.06, "HSE06-D3(BJ)": 0.22, "rev-vdW-DF2": -0.13, "RPBE": 0.61, "ωB97M-V on a cluster": 0.32}, {"member": "Si(100)-(2×1), with one F on each dimer atom; site 1; (*Si)₂(*SiF)Si", "note": "Its own record lists a doubt.", "r²SCAN+rVV10": -0.12, "CCSD(T) on a cluster": 0.23, "HSE06-D3(BJ)": 0.06, "rev-vdW-DF2": -0.17, "RPBE": 0.37, "ωB97M-V on a cluster": 0.13}, {"member": "Si(100)-(2×1), with one H on each dimer atom; site 1; (*Si)₂(*SiH)Si", "note": "Its own record lists a doubt.", "r²SCAN+rVV10": -0.15, "CCSD(T) on a cluster": 0.32, "HSE06-D3(BJ)": 0.11, "rev-vdW-DF2": -0.27, "RPBE": 0.45, "ωB97M-V on a cluster": 0.13}, {"member": "Si(110), with one H on each top Si atom; site 1; (*Si)(*SiH)₂Si", "note": "Its own record lists a doubt.", "r²SCAN+rVV10": -0.07, "CCSD(T) on a cluster": 0.38, "HSE06-D3(BJ)": 0.16, "rev-vdW-DF2": -0.16, "RPBE": 0.55, "ωB97M-V on a cluster": 0.23}, {"member": "Si(111), with one H on each top Si atom; site 1; (*Si)₃Si", "note": "Its own record lists a doubt.", "r²SCAN+rVV10": -0.12, "CCSD(T) on a cluster": 0.36, "HSE06-D3(BJ)": 0.16, "rev-vdW-DF2": -0.24, "RPBE": 0.57, "ωB97M-V on a cluster": 0.18}, {"member": "Si₀.₅Ge₀.₅(100)-(2×1), with one H on each dimer atom; site 1; (*Ge)₂(*SiH)Ge", "note": "Its own record lists a doubt.", "r²SCAN+rVV10": -0.04, "HSE06-D3(BJ)": 0.23, "rev-vdW-DF2": -0.12, "RPBE": 0.57, "ωB97M-V on a cluster": 0.34}], "agreement": {"margin": 0.03, "all methods but CCSD(T) on a cluster and RPBE and ωB97M-V on a cluster": {"on_each_member's_sign": {"agree": 0, "disagree": 8, "too_close_to_tell": 1}, "on_each_pair's_order": {"agree": 23, "disagree": 2, "too_close_to_tell": 11}}, "all methods": {"on_each_member's_sign": {"agree": 0, "disagree": 8, "too_close_to_tell": 1}, "on_each_pair's_order": {"agree": 14, "disagree": 9, "too_close_to_tell": 13}}, "HSE06-D3(BJ) against r²SCAN+rVV10": {"on_each_member's_sign": {"agree": 1, "disagree": 6, "too_close_to_tell": 2}, "on_each_pair's_order": {"agree": 24, "disagree": 0, "too_close_to_tell": 12}, "mean_difference": 0.24, "mean_absolute_difference_as_percent_of_the_mean_size": 284.2, "mean_absolute_difference_in_changes_between_members_as_percent_of_their_mean_size": 57.6}, "rev-vdW-DF2 against r²SCAN+rVV10": {"on_each_member's_sign": {"agree": 6, "disagree": 0, "too_close_to_tell": 3}, "on_each_pair's_order": {"agree": 26, "disagree": 0, "too_close_to_tell": 10}, "mean_difference": -0.0878, "mean_absolute_difference_as_percent_of_the_mean_size": 103.9, "mean_absolute_difference_in_changes_between_members_as_percent_of_their_mean_size": 43.5}, "RPBE against r²SCAN+rVV10": {"on_each_member's_sign": {"agree": 1, "disagree": 6, "too_close_to_tell": 2}, "on_each_pair's_order": {"agree": 15, "disagree": 7, "too_close_to_tell": 14}, "mean_difference": 0.587, "mean_absolute_difference_as_percent_of_the_mean_size": 694.7, "mean_absolute_difference_in_changes_between_members_as_percent_of_their_mean_size": 141.2}, "ωB97M-V on a cluster against r²SCAN+rVV10": {"on_each_member's_sign": {"agree": 1, "disagree": 6, "too_close_to_tell": 2}, "on_each_pair's_order": {"agree": 26, "disagree": 0, "too_close_to_tell": 10}, "mean_difference": 0.329, "mean_absolute_difference_as_percent_of_the_mean_size": 389.5, "mean_absolute_difference_in_changes_between_members_as_percent_of_their_mean_size": 58.8}, "CCSD(T) on a cluster against r²SCAN+rVV10": {"on_each_member's_sign": {"agree": 1, "disagree": 4}, "on_each_pair's_order": {"agree": 6, "disagree": 0, "too_close_to_tell": 4}, "mean_difference": 0.44, "mean_absolute_difference_as_percent_of_the_mean_size": 354.8, "mean_absolute_difference_in_changes_between_members_as_percent_of_their_mean_size": 41.8}}}, {"quantity": "the adsorption energy, in eV", "methods_and_checks": ["Plane-wave PAW DFT on slabs in VASP 6.6.1, with no zero-point terms. A learned potential proposed the structures, r²SCAN+rVV10 converged them, and any other method is a single point on those. For five abstractions of H from silanes and germane by H or Br atoms in the gas, whose measured activation energies are 0.03 to 0.22 eV, r²SCAN+rVV10 and HSE06-D3(BJ) gave no barrier, and CCSD(T) on r²SCAN+rVV10's paths was 67% too low, so all missed our mark. These checks, and any counts of repeated searches, are from calculations in our DFT code, another code. The quickest 26 of 28 steps that were searched afresh in both codes had the same sort of outcome, though in one a search found only a part of the path. Their r²SCAN+rVV10 barriers and other energies differed by a mean 0.018 eV (under 2%), and by at most 0.05 eV but for two reaction energies (0.13 and 0.28 eV), whose searches probably found different products. The other 2 weren't compared. RPBE has no dispersion term, so can put a state that dispersion binds, as it does a large adsorbed molecule, far too high. The methods' agreement is therefore also counted without it. A value “on a cluster” is a hybrid's on the slab, corrected to the named method on a cluster that is cut from it, and so isn't independent of that hybrid's."], "members": [{"member": "4H-SiC(0001), with one H on each top Si atom; site 1; (*C)₃Si", "note": "Its own record lists a doubt.", "r²SCAN+rVV10": -0.35, "CCSD(T) on a cluster": -0.18, "HSE06-D3(BJ)": -0.35, "rev-vdW-DF2": -0.35, "RPBE": 0.16, "ωB97M-V on a cluster": -0.23}, {"member": "Ge(100)-(2×1), with one H on each dimer atom; site 1; (*Ge)₂(*GeH)Ge", "note": "Its own record lists a doubt. The gas is whole there, but already has a chemical bond to the surface.", "r²SCAN+rVV10": -0.51, "HSE06-D3(BJ)": -0.38, "rev-vdW-DF2": -0.46, "RPBE": 0.06, "ωB97M-V on a cluster": -0.19}, {"member": "Ge(110), with one H on each top Ge atom; site 1; (*Ge)(*GeH)₂Ge", "note": "Its own record lists a doubt.", "r²SCAN+rVV10": -0.44, "HSE06-D3(BJ)": -0.3, "rev-vdW-DF2": -0.39, "RPBE": 0.17, "ωB97M-V on a cluster": -0.15}, {"member": "Ge(111), with one H on each top Ge atom; site 1; (*Ge)₃Ge", "note": "Its own record lists a doubt. The gas is whole there, but already has a chemical bond to the surface.", "r²SCAN+rVV10": -0.54, "HSE06-D3(BJ)": -0.39, "rev-vdW-DF2": -0.48, "RPBE": 0.13, "ωB97M-V on a cluster": -0.21}, {"member": "Si(100)-(2×1), with one F on each dimer atom; site 1; (*Si)₂(*SiF)Si", "note": "Its own record lists a doubt. The gas is whole there, but already has a chemical bond to the surface.", "r²SCAN+rVV10": -0.47, "CCSD(T) on a cluster": -0.05, "HSE06-D3(BJ)": -0.24, "rev-vdW-DF2": -0.4, "RPBE": 0.3, "ωB97M-V on a cluster": -0.11}, {"member": "Si(100)-(2×1), with one H on each dimer atom; site 1; (*Si)₂(*SiH)Si", "note": "Its own record lists a doubt. The gas is whole there, but already has a chemical bond to the surface.", "r²SCAN+rVV10": -0.64, "CCSD(T) on a cluster": -0.27, "HSE06-D3(BJ)": -0.47, "rev-vdW-DF2": -0.59, "RPBE": 0.01, "ωB97M-V on a cluster": -0.34}, {"member": "Si(110), with one H on each top Si atom; site 1; (*Si)(*SiH)₂Si", "note": "Its own record lists a doubt. The gas is whole there, but already has a chemical bond to the surface.", "r²SCAN+rVV10": -0.49, "CCSD(T) on a cluster": -0.13, "HSE06-D3(BJ)": -0.31, "rev-vdW-DF2": -0.45, "RPBE": 0.24, "ωB97M-V on a cluster": -0.19}, {"member": "Si(111), with one H on each top Si atom; site 1; (*Si)₃Si", "note": "Its own record lists a doubt. The gas is whole there, but already has a chemical bond to the surface.", "r²SCAN+rVV10": -0.6, "CCSD(T) on a cluster": -0.23, "HSE06-D3(BJ)": -0.42, "rev-vdW-DF2": -0.55, "RPBE": 0.13, "ωB97M-V on a cluster": -0.29}, {"member": "Si₀.₅Ge₀.₅(100)-(2×1), with one H on each dimer atom; site 1; (*Ge)₂(*SiH)Ge", "note": "Its own record lists a doubt. The gas is whole there, but already has a chemical bond to the surface.", "r²SCAN+rVV10": -0.52, "HSE06-D3(BJ)": -0.37, "rev-vdW-DF2": -0.48, "RPBE": 0.05, "ωB97M-V on a cluster": -0.18}], "agreement": {"margin": 0.03, "all methods but CCSD(T) on a cluster and RPBE and ωB97M-V on a cluster": {"on_each_member's_sign": {"agree": 9, "disagree": 0}, "on_each_pair's_order": {"agree": 21, "disagree": 3, "too_close_to_tell": 12}}, "all methods": {"on_each_member's_sign": {"agree": 0, "disagree": 8, "too_close_to_tell": 1}, "on_each_pair's_order": {"agree": 16, "disagree": 8, "too_close_to_tell": 12}}, "HSE06-D3(BJ) against r²SCAN+rVV10": {"on_each_member's_sign": {"agree": 9, "disagree": 0}, "on_each_pair's_order": {"agree": 22, "disagree": 3, "too_close_to_tell": 11}, "mean_difference": 0.148, "mean_absolute_difference_as_percent_of_the_mean_size": 29.2, "mean_absolute_difference_in_changes_between_members_as_percent_of_their_mean_size": 64.6}, "rev-vdW-DF2 against r²SCAN+rVV10": {"on_each_member's_sign": {"agree": 9, "disagree": 0}, "on_each_pair's_order": {"agree": 28, "disagree": 0, "too_close_to_tell": 8}, "mean_difference": 0.0456, "mean_absolute_difference_as_percent_of_the_mean_size": 9.0, "mean_absolute_difference_in_changes_between_members_as_percent_of_their_mean_size": 19.9}, "RPBE against r²SCAN+rVV10": {"on_each_member's_sign": {"agree": 0, "disagree": 8, "too_close_to_tell": 1}, "on_each_pair's_order": {"agree": 20, "disagree": 5, "too_close_to_tell": 11}, "mean_difference": 0.646, "mean_absolute_difference_as_percent_of_the_mean_size": 127.4, "mean_absolute_difference_in_changes_between_members_as_percent_of_their_mean_size": 105.0}, "ωB97M-V on a cluster against r²SCAN+rVV10": {"on_each_member's_sign": {"agree": 9, "disagree": 0}, "on_each_pair's_order": {"agree": 21, "disagree": 5, "too_close_to_tell": 10}, "mean_difference": 0.297, "mean_absolute_difference_as_percent_of_the_mean_size": 58.6, "mean_absolute_difference_in_changes_between_members_as_percent_of_their_mean_size": 65.7}, "CCSD(T) on a cluster against r²SCAN+rVV10": {"on_each_member's_sign": {"agree": 5, "disagree": 0}, "on_each_pair's_order": {"agree": 7, "disagree": 2, "too_close_to_tell": 1}, "mean_difference": 0.338, "mean_absolute_difference_as_percent_of_the_mean_size": 66.3, "mean_absolute_difference_in_changes_between_members_as_percent_of_their_mean_size": 71.8}}}, {"quantity": "the reaction energy, in eV", "methods_and_checks": ["Plane-wave PAW DFT on slabs in VASP 6.6.1, with no zero-point terms. A learned potential proposed the structures, r²SCAN+rVV10 converged them, and any other method is a single point on those. For five abstractions of H from silanes and germane by H or Br atoms in the gas, whose measured activation energies are 0.03 to 0.22 eV, r²SCAN+rVV10 and HSE06-D3(BJ) gave no barrier, and CCSD(T) on r²SCAN+rVV10's paths was 67% too low, so all missed our mark. These checks, and any counts of repeated searches, are from calculations in our DFT code, another code. The quickest 26 of 28 steps that were searched afresh in both codes had the same sort of outcome, though in one a search found only a part of the path. Their r²SCAN+rVV10 barriers and other energies differed by a mean 0.018 eV (under 2%), and by at most 0.05 eV but for two reaction energies (0.13 and 0.28 eV), whose searches probably found different products. The other 2 weren't compared. RPBE has no dispersion term, so can put a state that dispersion binds, as it does a large adsorbed molecule, far too high. The methods' agreement is therefore also counted without it. A value “on a cluster” is a hybrid's on the slab, corrected to the named method on a cluster that is cut from it, and so isn't independent of that hybrid's."], "members": [{"member": "4H-SiC(0001), with one H on each top Si atom; site 1; (*C)₃Si", "note": "Its own record lists a doubt.", "r²SCAN+rVV10": -2.56, "CCSD(T) on a cluster": -2.63, "HSE06-D3(BJ)": -2.52, "rev-vdW-DF2": -2.48, "RPBE": -2.41, "ωB97M-V on a cluster": -2.67}, {"member": "Ge(100)-(2×1), with one H on each dimer atom; site 1; (*Ge)₂(*GeH)Ge", "note": "Its own record lists a doubt.", "r²SCAN+rVV10": -0.77, "HSE06-D3(BJ)": -0.72, "rev-vdW-DF2": -0.75, "RPBE": -0.82, "ωB97M-V on a cluster": -0.68}, {"member": "Ge(110), with one H on each top Ge atom; site 1; (*Ge)(*GeH)₂Ge", "note": "Its own record lists a doubt.", "r²SCAN+rVV10": -0.8, "HSE06-D3(BJ)": -0.75, "rev-vdW-DF2": -0.79, "RPBE": -0.82, "ωB97M-V on a cluster": -0.72}, {"member": "Ge(111), with one H on each top Ge atom; site 1; (*Ge)₃Ge", "note": "Its own record lists a doubt.", "r²SCAN+rVV10": -0.8, "HSE06-D3(BJ)": -0.75, "rev-vdW-DF2": -0.79, "RPBE": -0.84, "ωB97M-V on a cluster": -0.72}, {"member": "Si(100)-(2×1), with one F on each dimer atom; site 1; (*Si)₂(*SiF)Si", "note": "Its own record lists a doubt.", "r²SCAN+rVV10": -1.63, "CCSD(T) on a cluster": -1.6, "HSE06-D3(BJ)": -1.54, "rev-vdW-DF2": -1.62, "RPBE": -1.66, "ωB97M-V on a cluster": -1.61}, {"member": "Si(100)-(2×1), with one H on each dimer atom; site 1; (*Si)₂(*SiH)Si", "note": "Its own record lists a doubt.", "r²SCAN+rVV10": -1.74, "CCSD(T) on a cluster": -1.7, "HSE06-D3(BJ)": -1.65, "rev-vdW-DF2": -1.73, "RPBE": -1.76, "ωB97M-V on a cluster": -1.73}, {"member": "Si(110), with one H on each top Si atom; site 1; (*Si)(*SiH)₂Si", "note": "Its own record lists a doubt.", "r²SCAN+rVV10": -1.73, "CCSD(T) on a cluster": -1.69, "HSE06-D3(BJ)": -1.63, "rev-vdW-DF2": -1.73, "RPBE": -1.73, "ωB97M-V on a cluster": -1.71}, {"member": "Si(111), with one H on each top Si atom; site 1; (*Si)₃Si", "note": "Its own record lists a doubt.", "r²SCAN+rVV10": -1.74, "CCSD(T) on a cluster": -1.7, "HSE06-D3(BJ)": -1.64, "rev-vdW-DF2": -1.74, "RPBE": -1.75, "ωB97M-V on a cluster": -1.71}, {"member": "Si₀.₅Ge₀.₅(100)-(2×1), with one H on each dimer atom; site 1; (*Ge)₂(*SiH)Ge", "note": "Its own record lists a doubt.", "r²SCAN+rVV10": -0.78, "HSE06-D3(BJ)": -0.72, "rev-vdW-DF2": -0.79, "RPBE": -0.85, "ωB97M-V on a cluster": -0.69}], "agreement": {"margin": 0.03, "all methods but CCSD(T) on a cluster and RPBE and ωB97M-V on a cluster": {"on_each_member's_sign": {"agree": 9, "disagree": 0}, "on_each_pair's_order": {"agree": 27, "disagree": 0, "too_close_to_tell": 9}}, "all methods": {"on_each_member's_sign": {"agree": 9, "disagree": 0}, "on_each_pair's_order": {"agree": 27, "disagree": 0, "too_close_to_tell": 9}}, "HSE06-D3(BJ) against r²SCAN+rVV10": {"on_each_member's_sign": {"agree": 9, "disagree": 0}, "on_each_pair's_order": {"agree": 27, "disagree": 0, "too_close_to_tell": 9}, "mean_difference": 0.07, "mean_absolute_difference_as_percent_of_the_mean_size": 5.0, "mean_absolute_difference_in_changes_between_members_as_percent_of_their_mean_size": 4.0}, "rev-vdW-DF2 against r²SCAN+rVV10": {"on_each_member's_sign": {"agree": 9, "disagree": 0}, "on_each_pair's_order": {"agree": 27, "disagree": 0, "too_close_to_tell": 9}, "mean_difference": 0.0144, "mean_absolute_difference_as_percent_of_the_mean_size": 1.2, "mean_absolute_difference_in_changes_between_members_as_percent_of_their_mean_size": 3.4}, "RPBE against r²SCAN+rVV10": {"on_each_member's_sign": {"agree": 9, "disagree": 0}, "on_each_pair's_order": {"agree": 27, "disagree": 0, "too_close_to_tell": 9}, "mean_difference": -0.01, "mean_absolute_difference_as_percent_of_the_mean_size": 3.1, "mean_absolute_difference_in_changes_between_members_as_percent_of_their_mean_size": 8.6}, "ωB97M-V on a cluster against r²SCAN+rVV10": {"on_each_member's_sign": {"agree": 9, "disagree": 0}, "on_each_pair's_order": {"agree": 27, "disagree": 0, "too_close_to_tell": 9}, "mean_difference": 0.0344, "mean_absolute_difference_as_percent_of_the_mean_size": 4.2, "mean_absolute_difference_in_changes_between_members_as_percent_of_their_mean_size": 9.5}, "CCSD(T) on a cluster against r²SCAN+rVV10": {"on_each_member's_sign": {"agree": 5, "disagree": 0}, "on_each_pair's_order": {"agree": 7, "disagree": 0, "too_close_to_tell": 3}, "mean_difference": 0.016, "mean_absolute_difference_as_percent_of_the_mean_size": 2.3, "mean_absolute_difference_in_changes_between_members_as_percent_of_their_mean_size": 12.3}}}]}